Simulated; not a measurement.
{"formula": "YIrAs", "space_group": "I4_1md", "property": "optical response and colour of a metal", "method": {"name": "r²SCAN", "program": "dft", "known_error": "In our tests on 21 metals, its reflectance near 633 nm missed the measured one by 4 percentage points in the median, but by 19 to 28 in copper, TiN and AuAl₂, and in an earlier test by 38 in VN."}, "notes": ["The spectrum is that of independent particles, without local fields or spin–orbit coupling. The free electrons' damping isn't calculated, but taken as 0.1 eV. The transitions between bands are smeared by 0.1 eV, and their lifetimes, which would smooth peaks and dips, are left out.", "A reflectance is a flat surface's at normal incidence, and the colour is that of its mirror reflection in daylight. They and ε are means over polarisations. The film is free-standing and has that mean ε, and the sunlight is AM1.5G. The sphere is far smaller than the wavelength, and a value for a range is a mean over photon energy. The dip is the lowest clear local minimum from 390 to 750 nm, and its place is only rough.", "The lowest plasmon is taken as the first energy at which ε₁ rises through zero with an ε₂ under 2, or under 5 if that zero is sharp. The strongest peak of energy loss can lie far higher. Over 8 eV ε₁ often grazes zero, so the plasmon can be many eV wide, and another zero could have counted. Its energy hasn't been tested against measurement."], "structure": {"cell": {"a": 3.995, "c": 15.093}, "sites": [["Y", "4a", 0, 0, 0], ["Ir", "4a", 0, 0, 0.4195], ["As", "4a", 0, 0, 0.5795]], "relaxed_in": "r²SCAN", "starting_structure": "a calculated one from the Alexandria database"}, "values": {"unscreened_plasma_energy_of_free_electrons_eV": 3.37, "least_unscreened_plasma_energy_over_polarisations_eV": 2.26, "polarisation_of_plasmon_and_onset": "across c", "lowest_plasmon_eV": 15.2, "interband_onset_eV": null, "reflectance_percent": {"450 nm": 41, "550 nm": 49, "633 nm": 46, "650 nm": 47}, "permittivity_at_633_nm": {"ε1": 3.7, "ε2": 14}, "dip_in_reflectance": {"wavelength_nm": 610, "reflectance_percent": 45}, "interband_ε2": {"0.5 eV": 41, "0.75 eV": 31, "1 eV": 23, "1.25 eV": 21, "1.5 eV": 21, "2 eV": 14, "3 eV": 9.7, "5 eV": 8.0}, "colour_CIELAB": {"L*": 75, "a*": -7, "b*": 7, "C*": 10}, "sunlight_absorbed_by_an_opaque_piece_percent": 50, "daylight_through_a_10_nm_film_percent": 28, "width_of_hyperbolic_range_eV": 0.0, "absorption_of_a_small_sphere_in_water_um2_per_um3": {"400 to 700 nm": 18, "700 to 1350 nm": 6.8}, "mean_interband_ε2_from_800_to_2500_nm": 25}, "ground_state": {"method": "r²SCAN", "program": "dft", "energy_above_hull_meV_per_atom": 97, "magnetic_order": "none"}, "notes_on_the_results": {"notes": ["The free electrons' plasma energy is 3.37 eV (3.8 across c and 2.3 along c). The plasmon is given for light polarised across c, where the crystal conducts best. That polarisation's ε₁ first rises through zero at 1.16 eV, but with an ε₂ of 16 that is too damped to count as a plasmon. The lowest zero that is sharp, or has little loss, is the plasmon at 15.20 eV.", "Up to 8 eV, the mean ε₂ of the transitions between bands has local peaks of 46 at 0.4 eV and 9.6 at 4.4 eV. For light polarised across c, the ε₂ of the transitions between bands is already over 1 at 0.3 eV, the lowest energy that is looked at, so no onset is given. A clear window, in which it stays under 1 just above the plasmon, is looked for only where the plasmon lies under 5 eV.", "At 633 nm, by axis, ε is 6.2 + 15i across c and −1.4 + 13i along c. Depending on the polarisation, it reflects 44% across c and 49% along c, a contrast of 5 points.", "Between 0.5 and 5 eV, a small sphere of it in water absorbs with its most prominent peak at 3.36 eV, where its cross-section for each volume is 34 μm² per μm³ and ε is 0.73 + 6.9i for the polarisation that absorbs most. By 5 eV that cross-section has risen further, to 46. The sphere's plasmon needs ε₁ near −3.5 and a small ε₂.", "From 0.3 eV, the lowest energy that is looked at, to 1.15 eV, ε₁ is negative for one polarisation and positive for another, and that is the widest of several such stretches. But to count as hyperbolic it has to be larger in size than ε₂ in both, and no such range is 0.05 eV wide. Within that stretch it comes nearest at 0.32 eV, where ε is −84 + 70i across c and 42 + 55i along c."]}, "run_times": {"this_property": ["r²SCAN single point with independent-particle optics (6 atoms, 512 k-points, 102 bands, k·p interpolation between the k-points): 45 s on 4 vCPUs (AMD EPYC)."]}}